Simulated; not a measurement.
{"formula": "K2Yb2BiAs", "space_group": "P4mm", "property": "orbital make-up of the electronic states", "method": {"name": "r²SCAN+rVV10, with Löwdin's projections of the states", "program": "our DFT code", "known_error": "In our tests on 61 crystals, our DFT code and VASP agreed within 0.05 eV on a centre and 1 point on a share nine times in ten, but another choice of orbitals often changes a share by 10 to 60% of itself, and typically moves a centre by 0.1 eV, or by 0.3 for an early metal's d and 0.7 for a metal's p."}, "notes": ["Our DFT code projects the states on free atoms' orbitals, made orthogonal by Löwdin's method, and our own script averages over energy, so counts and shares are approximate.", "A shell's centre is the mean energy of the middle 80% of its filled states, over all its element's atoms, and its marks are the means around their 10% and 90% points. Its count includes its share of the bonds, so a formally empty shell has one too.", "Energies are from the valence-band top, and states are counted down to −12 eV, or −17 for K 3p, Yb 5d, Bi 6s, Bi 6p, As 4s and As 4p. A shell may have gaps between its marks, so its centre is a mean and needn't be a level. Weight in a distant band can pull a mark far out, and the centre too.", "The shares of the highest filled and the lowest empty state are means over any states that are degenerate with them. Those within 0.3 eV can differ, since a flatter band nearby can outweigh that state.", "The rest of the states lies in shells that aren't named, such as most elements' outer s, or in no orbital, as between the atoms. At the lowest empty state it is so large that the named shells are a poor description. Most metals' empty p shells aren't projected on, so their neighbours' counts and shares take in part of that weight.", "The d shell of Yb is wide enough to take in part of the neighbours' states, so its weight in the filled states can be too high.", "These states are calculated without spin–orbit coupling, which would split Bi 6p and Yb 4f, and could mix or swap the make-up of the band edges.", "The remaining notes are on the crystal's structure and ground state.", "r²SCAN binds trivalent Yb too weakly, by about 0.6 eV for each Yb atom beyond its usual error, and divalent YbCl₂ by 0.4, in our tests against measurement.", "r²SCAN puts ytterbium's filled 4f states too high, so the real gap may be much wider than r²SCAN's.", "With spin–orbit coupling a gap in r²SCAN+rVV10 is usually too narrow, so it needn't be nearer the real one than the gap without."], "structure": {"cell": {"a": 5.116, "c": 8.145}, "sites": [["K", "1a", 0, 0, 0], ["K", "1b", 0.5, 0.5, 0.2581], ["Yb", "2c", 0.5, 0, 0.6512], ["Bi", "1a", 0, 0, 0.4226], ["As", "1b", 0.5, 0.5, 0.8266]], "relaxed_in": "r²SCAN+rVV10", "starting_structure": "a calculated one from the Open Quantum Materials Database"}, "values": {"filled_shells": {"K 3p": {"electrons_per_atom": 6.0, "centre_eV": -15.93, "lower_mark_eV": -16.1, "upper_mark_eV": -15.7}, "Yb 5d": {"electrons_per_atom": 1.5, "centre_eV": null, "lower_mark_eV": null, "upper_mark_eV": -1.4}, "Yb 4f": {"electrons_per_atom": 13.9, "centre_eV": -0.07, "lower_mark_eV": -0.1, "upper_mark_eV": 0.0}, "Bi 6s": {"electrons_per_atom": 1.6, "centre_eV": -10.83, "lower_mark_eV": -11.0, "upper_mark_eV": -10.1}, "Bi 6p": {"electrons_per_atom": 4.1, "centre_eV": -2.21, "lower_mark_eV": -3.4, "upper_mark_eV": -1.7}, "As 4s": {"electrons_per_atom": 1.5, "centre_eV": -10.62, "lower_mark_eV": -10.8, "upper_mark_eV": -10.2}, "As 4p": {"electrons_per_atom": 4.1, "centre_eV": -2.53, "lower_mark_eV": -3.5, "upper_mark_eV": -2.0}}, "shares_within_0.3_eV_of_the_valence_band_top_percent": {"Yb 4f": 98, "Yb 5d": 1, "the rest": 1}, "shares_within_0.3_eV_of_the_conduction_band_bottom_percent": {"Yb 5d": 51, "Yb 4f": 11, "Bi 6s": 3, "Bi 6p": 2, "As 4s": 1, "As 4p": 1, "the rest": 32}, "shares_of_the_highest_filled_state_percent": {"Yb 4f": 97, "Yb 5d": 1, "As 4p": 1, "Bi 6p": 1}, "shares_of_the_lowest_empty_state_percent": {"Yb 5d": 54, "Yb 4f": 3, "Bi 6s": 2, "Bi 6p": 1, "the rest": 40}}, "ground_state": {"method": "r²SCAN+rVV10", "program": "our DFT code", "energy_above_hull_meV_per_atom": 93, "magnetic_order": "none"}, "notes_on_the_results": {"notes": ["Part of Yb 5d lies far down, among the s bands, which pull its lower mark down to −10.7 eV, and can pull its centre too, which comes out at −3.73 eV, so neither is given as a value.", "The highest energy at which K 3p holds most of the states is −15.72 eV, and the next band begins 4.55 eV above that.", "The remaining notes are on the crystal's structure and ground state.", "Spin–orbit coupling takes the ground state's density of states at the Fermi level from 0.00 to 10.14 per eV per atom."]}, "run_times": {"this_property": ["Our DFT code, r²SCAN+rVV10 single point with density of states (6 atoms, 144 k-points, 847-point k-mesh for the density of states): 37 s on 16 vCPUs (Intel Xeon)."]}}